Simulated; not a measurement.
{"formula": "CuIn2PS2", "space_group": "I-4m2", "property": "point defect", "of": {"defect": "In on Cu's site"}, "method": {"name": "HSE06 supercell at one k-point, with the atoms held where r²SCAN left them after a search in PBEsol, and corrected for its size", "program": "VASP 6.6.1, with our DFT code for the band gap and the permittivities, and pydefect 0.10.1 for the correction", "known_error": "This sort of defect wasn't checked systematically, but donors' levels deeper than 0.1 eV were 0.3 eV from measured ones on average, and anion vacancies' 0.5 eV."}, "notes": ["Charges from +2 to 0 were calculated, in a supercell of 54 atoms whose images lie 12.0 Å apart. There, at one mean-value k-point, away from Γ, VASP relaxed eight defect structures with PBEsol, and then, with r²SCAN, the best at each charge that the defect held. A relaxation stops, often at its first step in the second functional, once it is predicted to gain under 4 meV more in the first or 8 meV in the second, and that gain is counted. One that runs out of steps may have up to 50 meV left. The size correction (after Kumagai and Oba) uses a static permittivity of 11.1 to 11.8 by axis, from our DFT code's perturbation theory with r²SCAN. That functional gives this crystal a direct gap of only 0.22 eV, so the permittivity is a rough one, from a coarse k-mesh that avoids the points of high symmetry.", "A shallow level's depth isn't the hybrid's own, since the model takes its mass and permittivity from the study in r²SCAN.", "The remaining notes are on the crystal's structure and ground state.", "r²SCAN puts Cu's and Ag's filled d levels too high, so such a compound's gap is typically 0.6 to 1.1 eV too narrow, and can close."], "caution": "Some of these results are doubtful; see the notes after them.", "structure": {"cell": {"a": 4.039, "c": 16.707}, "sites": [["Cu", "2a", 0, 0, 0], ["In", "4e", 0, 0, 0.3409], ["P", "2c", 0, 0.5, 0.25], ["S", "4f", 0, 0.5, 0.5699]], "relaxed_in": "r²SCAN", "starting_structure": "a calculated one, made by putting other elements into a structure from the Materials Project or the Crystallography Open Database and relaxing it with the learned potential PET-OMat"}, "values": {"host_band_gap_eV": 0.98, "stable_charges": [2, 1, 0], "further_charges_may_be_stable": true, "transition_levels": [{"charges": "+2/+1", "above_valence_band_eV": 0.93, "below_conduction_band_eV": 0.04, "kind": "shallow donor"}, {"charges": "+1/0", "above_valence_band_eV": 0.97, "below_conduction_band_eV": 0.01, "kind": "shallow donor"}]}, "ground_state": {"method": "r²SCAN", "program": "our DFT code", "energy_above_hull_meV_per_atom": 16, "magnetic_order": "none"}, "notes_on_the_results": {"notes": ["VASP then ran HSE06 on two of the defect's structures and on the perfect cell, with the atoms held. Those are the states that were stable in r²SCAN or might become so, and the hybrid hasn't tested any other charge. The valence-band top is the perfect cell's highest level, moved by r²SCAN's step from its k-point to the true top, and the gap of 1.0 eV is HSE06's by our DFT code.", "As the Fermi level rises through the gap, the defect's charge goes from +2 to +1, then 0. (+2/+1) is shallow: no deeper state of its electron was found, and a hydrogen-like model with a calculated band mass of 0.11 free-electron masses binds it by roughly 0.044 eV. (+1/0) is shallow: no deeper state of its electron was found, and a hydrogen-like model with a calculated band mass of 0.11 free-electron masses binds it by roughly 0.011 eV. No negative state was found to be stable in the gap.", "Counting from the valence-band top, the study from r²SCAN's energies, in the same gap, has (+2/+1) shallow, about 0.044 eV from the conduction-band bottom by a hydrogen-like model; (+1/0) shallow, about 0.011 eV from the conduction-band bottom by a hydrogen-like model.", "At a charge of +2, it has 4 S at 2.48 Å, where Cu had 4 S at 2.33 Å.", "No run was made at a negative charge, since the search stops where PBEsol shows no level of the defect's own for more electrons, so such a state isn't ruled out.", "With so narrow a gap in r²SCAN the bands are far from parabolic, so the band mass is rough, and so is a shallow level's depth. Only the nearest neighbours are listed, so longer bonds may be left out."]}, "run_times": {"this_property": ["Our DFT code, r²SCAN single point (6 atoms, 64 k-points): 7 s on 4 vCPUs (AMD EPYC).", "Our DFT code, HSE06 single point with band energies, 2 runs (6 atoms, 147 k-points): 39 s (bands at 1 k-point) and 53 s (bands at 3 k-points) on 16 vCPUs (AMD EPYC).", "Our DFT code, HSE06 single point (6 atoms, 147 k-points): 48 s on 16 vCPUs (Intel Xeon).", "Our DFT code, r²SCAN single point with band energies (6 atoms, 147 k-points, bands at 4 k-points): 7 s on 4 vCPUs (AMD EPYC).", "Our DFT code, r²SCAN DFPT permittivity and Born charges with their ground state (6 atoms, 64 k-points): 2.6 min on 4 vCPUs (AMD EPYC).", "Our DFT code, r²SCAN DFPT Γ-point phonons with their ground state (6 atoms, 64 k-points): 11 min on 4 vCPUs (AMD EPYC).", "pydefect, finite-size charge corrections, 12 runs: 2 to 4 s each on 4 vCPUs, summing to 30 s.", "Its runs, timed or not, include those on the perfect crystal, and the semilocal search for the defect's structures."]}}